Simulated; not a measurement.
{"formula": "Co8Si", "space_group": "I4/mmm", "property": "plasma frequency and Fermi velocity", "method": {"name": "r²SCAN", "program": "The DFT code and BoltzTraP2 26.3.1", "known_error": "In our tests on 28 metals, its plasma frequencies missed the measured ones by 13% in the median and were mostly too high, most of all in the magnets Fe and FeSn, at 1.7 and 2.6 times the measured."}, "notes": ["The sums over the Fermi surface are at 300 K, without spin–orbit coupling. The plasma frequency is Drude's, unscreened. All electrons are taken to have one mean free path λ, which isn't calculated. Correlations that make electrons heavier are left out.", "These are the figures of the magnetic order that is given, and can change much with that order.", "The remaining notes are on the crystal's structure and ground state.", "r²SCAN puts the magnetic metals Cr, Fe and Co too low in energy beside many of their compounds, so one that has been made can seem unstable, most of all where that element is among its competing phases.", "r²SCAN can give a metal moments that are too large, or that the real one lacks, and can choose the wrong order."], "caution": "Some of these results are doubtful; see the notes after them.", "values": {"plasma_frequency_eV": 5.23, "rms_fermi_velocity_1e5_m_per_s": 4.21, "resistivity_times_mean_free_path_1e-16_ohm_m2": 10.4, "lowest_plasma_frequency_eV": 4.97, "highest_plasma_frequency_eV": 5.73, "resistivity_times_mean_free_path_along_best_axis_1e-16_ohm_m2": 7.9, "resistivity_times_mean_free_path_along_worst_axis_1e-16_ohm_m2": 12.4, "spin_polarisation_of_current_percent": 70}, "structure": {"cell": {"a": 7.429, "c": 3.535}, "sites": [["Co", "8h", 0.3322, 0.3322, 0], ["Co", "8i", 0.336, 0, 0], ["Si", "2a", 0, 0, 0]], "relaxed_in": "r²SCAN", "starting_structure": "a calculated one from the Alexandria database"}, "ground_state": {"method": "r²SCAN", "program": "dft", "energy_above_hull_meV_per_atom": 55, "magnetic_order": "ferromagnetic"}, "notes_on_the_results": {"notes": ["The plasma frequency is 4.97 eV in the ab plane and 5.73 along c, with a root mean square of 5.23.", "The resistivity times λ is 12.4 × 10⁻¹⁶ Ω m² in the ab plane and 7.90 along c, with a harmonic mean of 10.4.", "The mean plasma frequency is 4.83 eV for the majority spin and 2.01 eV for the minority spin, which add in squares. In these sums the two spins have 0.15 and 0.49 states per eV and atom, with root-mean-square velocities of 8.09 and 1.85 × 10⁵ m/s. With one relaxation time, the current's spin polarisation is 70%, in favour of the majority spin.", "A check of the slopes at some points suggests that the interpolation makes the plasma frequency about 3% too low."]}, "run_times": {"this_property": ["r²SCAN single point with band energies, 47 runs (9 atoms, 1,029 k-points, spin-polarised): from 18 s to 34 s (both of those: bands at 426 k-points) on 16 vCPUs (AMD EPYC), summing to 19 min.", "BoltzTraP2, band interpolation and Boltzmann transport, 4 runs (9 atoms): from 26 s (17 bands, 110 irreducible k-points) to 47 s (18 bands, 513 irreducible k-points) on 4 vCPUs (AMD EPYC), summing to 2.6 min.", "BoltzTraP2, band interpolation and Boltzmann transport, 2 runs (9 atoms): 1.9 min (18 bands, 3,878 irreducible k-points) and 14 min (19 bands, 10,640 irreducible k-points) on 32 vCPUs.", "Together these used 14 vCPU-hours."]}}